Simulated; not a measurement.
{"material": "amorphous Dy₀.₆Al₀.₄O₀.₉₁N₀.₃₉ on monolayer MoSe₂", "family": "amorphous insulators on monolayer channels", "design": {"channel": "MoSe2", "host": "Dy", "guest": "Al", "share": 0.4, "nitrogen": 0.3}, "what": "one periodic stack of amorphous Dy₀.₆Al₀.₄O₀.₉₁N₀.₃₉ and monolayer MoSe₂, with two interfaces", "formula": "Al23Dy34Mo12H8N23O55Se24", "method": "A stack is periodic, with one perfect trigonal prismatic sheet of 12 formula units between the two faces of a film of the insulator. The film was melted and quenched alone by the learned potential PET-MAD, with every mass set to 25 u, and four hydrogens on each face, which extra anions balance (two H₂O in an oxide). Restraints kept it within 21 Å, the anions apart, and each hydrogen on an anion near its face. That potential, with D3's dispersion, laid the sheet on the film and set the stack's height. Then r²SCAN+rVV10 relaxed its atoms for up to about eight steps at Γ, and r²SCAN at one other k-point lined up the sheet and the film's middle by the potentials at their atoms. The insulator's edges are medians over 6 cells of the glass alone, which PET-MAD quenched and r²SCAN relaxed. They are from PBE0 with 1/ε∞ of exact exchange, in one snapshot of PET-MAD's zero-point and 300 K vibrations. The sheet is cut from the 2H crystal, as r²SCAN+rVV10 relaxes that. Its edges are the free sheet's in HSE06, each moved as spin–orbit coupling moves r²SCAN's. The code is our DFT code, but for the crystal, the spin–orbit shifts and the glass's ε∞, which are VASP's.", "check_against_measurements": {"summary": "This method failed its check, against 20 barriers for holes by photoemission on MoS₂ and WS₂ of one or more layers. A change of insulator was 1.31 eV off (root mean square), where 0.5 was allowed and predicting no change gives 1.28. The values were 1.0 eV off, and the worst, one each of TiO₂ and ZnO, 2.5 eV. Three changes of channel on silica were 0.95 eV off, against 0.57. Six conduction edges by internal photoemission were from 0.4 eV too low to 1.4 eV too high. These figures are from before hydrogen was tethered to the anions in the melt. The channel's gap, which the barrier for electrons subtracts, is unchecked, as are the density, the permittivity and the bonds.", "properties": {}}, "known_limit": "Where our DFT code holds a lanthanide's 4f shell in the core, it uses pslibrary's PAW files with an added f projector. That projector was set by agreement with VASP, so a repeat in VASP isn't wholly independent.", "caveats": ["The barriers rest on the dipoles of the film's faces, which the potential and the assumed amount of hydrogen set, and the standard errors leave that out. The potential feels no long-range field, and nothing keeps a film unpolarised. So a stack's barriers are for the film's middle, between faces whose own can differ by 2 eV. An insulator that is grown on a sheet may meet it quite differently, and its screening of the sheet's gap isn't included.", "A stack has a gap if r²SCAN gives it over 0.3 eV at its one k-point. The others are averaged in, and the mean is unsound if they are the majority.", "The learned potential treated Dy as Y. DFT has Dy with its 4f shell in the core, so the edges leave out any 4f levels.", "By our own rule, a cell is partly crystallised if its cations' strongest Bragg peak is over half a perfect crystal's. Glassy ones have 0.15 to 0.4 of it, and some lie between.", "The hybrid's gaps of these glasses can miss those of real films by about 2 eV either way. Silica's is 9.9 eV against a measured 8.9 (Afanas'ev and Stesmans, 2000).", "The quick quench leaves defects in some films, such as molecules of water, or silicon with under four anions."], "this_stack": {"electron_barrier_ev": 1.647, "hole_barrier_ev": 0.654, "r2scan_gap_at_one_k_point_ev": 0.858}, "mean_of_all_stacks": {"electron_barrier_ev": 2.353, "hole_barrier_ev": -0.049, "percent_with_a_gap": 68.75}, "partly_crystallised": false, "strongest_bragg_peak_of_the_cations": 0.159, "closest_pair_across_without_hydrogen": {"atoms": "Se–O", "angstrom": 2.9}, "hydrogens_on_no_anion": 0, "oxygens_with_two_or_more_hydrogens": 0, "quench_ps": 14.7, "structure_from_learned_potential": {"lattice_angstrom": [[11.46, 0.0, 0.0], [-5.73, 9.924, 0.0], [0.0, 0.0, 26.69]], "sites_fractional": [["Mo", 0.1735, 0.6627, 0.0575], ["Se", 0.8408, 0.328, 0.9961], ["Se", 0.8402, 0.3319, 0.1196], ["Mo", 0.3394, 0.9963, 0.057], ["Se", 0.0081, 0.6626, 0.9948], ["Se", 0.0072, 0.6634, 0.1194], ["Mo", 0.1747, 0.1631, 0.0578], ["Se", 0.8415, 0.8312, 0.9947], ["Se", 0.8416, 0.8286, 0.1189], ["Mo", 0.3407, 0.4954, 0.0576], ["Se", 0.0075, 0.1634, 0.9963], ["Se", 0.0075, 0.1621, 0.1202], ["Mo", 0.5065, 0.829, 0.0573], ["Se", 0.1725, 0.4943, 0.9963], ["Se", 0.1756, 0.4978, 0.1202], ["Mo", 0.5072, 0.3297, 0.057], ["Se", 0.1738, 0.9974, 0.9948], ["Se", 0.1731, 0.9951, 0.1191], ["Mo", 0.6756, 0.6642, 0.0566], ["Se", 0.3399, 0.3292, 0.9955], ["Se", 0.3416, 0.3297, 0.1196], ["Mo", 0.8407, 0.9954, 0.0579], ["Se", 0.5067, 0.6625, 0.9952], ["Se", 0.509, 0.6623, 0.1185], ["Mo", 0.6741, 0.1626, 0.0583], ["Se", 0.3399, 0.829, 0.995], ["Se", 0.3392, 0.8305, 0.1185], ["Mo", 0.8422, 0.4974, 0.0569], ["Se", 0.5086, 0.1616, 0.9961], ["Se", 0.5064, 0.1632, 0.1195], ["Mo", 0.0076, 0.8292, 0.0567], ["Se", 0.6762, 0.4979, 0.9951], ["Se", 0.6751, 0.4968, 0.1177], ["Mo", 0.0076, 0.3296, 0.0587], ["Se", 0.6743, 0.9964, 0.9958], ["Se", 0.673, 0.9947, 0.1201], ["O", 0.5389, 0.2603, 0.2853], ["N", 0.863, 0.9466, 0.7344], ["Dy", 0.528, 0.1903, 0.3625], ["Dy", 0.6316, 0.6216, 0.6718], ["Dy", 0.7916, 0.0183, 0.2624], ["O", 0.011, 0.729, 0.872], ["O", 0.425, 0.2727, 0.8045], ["O", 0.0251, 0.7114, 0.5071], ["O", 0.4235, 0.9796, 0.3695], ["Al", 0.3733, 0.1092, 0.4738], ["O", 0.4073, 0.7523, 0.2168], ["N", 0.7686, 0.2266, 0.7135], ["O", 0.2979, 0.1599, 0.5236], ["Al", 0.1007, 0.5728, 0.3199], ["Dy", 0.4681, 0.7543, 0.6223], ["O", 0.4405, 0.8233, 0.5452], ["Al", 0.852, 0.389, 0.3572], ["N", 0.0072, 0.5164, 0.6979], ["O", 0.0584, 0.7041, 0.3319], ["Al", 0.606, 0.6193, 0.3513], ["Al", 0.855, 0.1322, 0.3643], ["Dy", 0.2495, 0.8843, 0.6639], ["O", 0.7276, 0.7603, 0.8298], ["O", 0.9889, 0.9597, 0.4825], ["N", 0.2482, 0.6886, 0.6284], ["O", 0.2654, 0.6916, 0.4566], ["N", 0.7415, 0.2141, 0.3759], ["Dy", 0.5637, 0.0458, 0.5624], ["Dy", 0.7272, 0.3438, 0.2391], ["Dy", 0.2475, 0.5254, 0.7098], ["Al", 0.3767, 0.8746, 0.771], ["N", 0.1169, 0.9639, 0.6985], ["O", 0.8695, 0.7801, 0.5689], ["N", 0.2758, 0.9017, 0.8247], ["Dy", 0.8725, 0.9843, 0.5452], ["O", 0.9557, 0.2056, 0.3107], ["Dy", 0.8137, 0.6226, 0.8293], ["Dy", 0.5681, 0.1711, 0.6711], ["N", 0.5458, 0.1665, 0.4977], ["Dy", 0.2142, 0.7135, 0.5392], ["O", 0.3563, 0.3889, 0.2634], ["O", 0.5953, 0.159, 0.8392], ["O", 0.9434, 0.0042, 0.6219], ["Dy", 0.2048, 0.3761, 0.5803], ["O", 0.3356, 0.2748, 0.7168], ["N", 0.0819, 0.3106, 0.7325], ["Dy", 0.1194, 0.1719, 0.4638], ["O", 0.5193, 0.44, 0.3492], ["Al", 0.5528, 0.2895, 0.8448], ["O", 0.5422, 0.7411, 0.7016], ["N", 0.0108, 0.4847, 0.8116], ["O", 0.5901, 0.5419, 0.7524], ["N", 0.5695, 0.3913, 0.6456], ["O", 0.6991, 0.7981, 0.5035], ["O", 0.7115, 0.4092, 0.8221], ["Al", 0.9484, 0.8311, 0.7238], ["O", 0.1519, 0.5027, 0.5337], ["N", 0.2946, 0.6859, 0.336], ["Dy", 0.2788, 0.0817, 0.7619], ["O", 0.3459, 0.4858, 0.779], ["O", 0.1321, 0.9136, 0.5958], ["Dy", 0.8177, 0.4948, 0.6622], ["O", 0.5097, 0.4957, 0.515], ["Al", 0.2575, 0.085, 0.5842], ["Dy", 0.3456, 0.5951, 0.27], ["N", 0.7637, 0.9537, 0.347], ["O", 0.5088, 0.3294, 0.9008], ["O", 0.6017, 0.6815, 0.5964], ["O", 0.7904, 0.4942, 0.381], ["Al", 0.9009, 0.6678, 0.3559], ["O", 0.246, 0.5262, 0.8743], ["Dy", 0.1209, 0.4715, 0.4495], ["N", 0.9383, 0.7528, 0.4172], ["N", 0.8606, 0.7137, 0.6693], ["Dy", 0.2356, 0.8036, 0.3871], ["O", 0.2309, 0.9431, 0.46], ["O", 0.9275, 0.1382, 0.4256], ["Al", 0.509, 0.3975, 0.2841], ["Dy", 0.8864, 0.9789, 0.8155], ["Al", 0.0775, 0.5445, 0.6328], ["N", 0.8882, 0.4352, 0.292], ["Dy", 0.5363, 0.8671, 0.348], ["Dy", 0.8996, 0.3243, 0.5604], ["O", 0.3637, 0.4819, 0.6484], ["O", 0.5582, 0.6775, 0.2979], ["Al", 0.9085, 0.6537, 0.558], ["Dy", 0.1147, 0.3573, 0.8145], ["N", 0.6484, 0.5198, 0.2424], ["O", 0.0886, 0.0024, 0.8176], ["Al", 0.9547, 0.3294, 0.6959], ["O", 0.7758, 0.6891, 0.326], ["O", 0.7471, 0.5469, 0.5279], ["O", 0.051, 0.213, 0.5319], ["N", 0.9823, 0.7303, 0.772], ["Dy", 0.5654, 0.3368, 0.5552], ["N", 0.2464, 0.696, 0.7606], ["Dy", 0.8531, 0.5439, 0.4567], ["Al", 0.0554, 0.6109, 0.7573], ["O", 0.3983, 0.0739, 0.6085], ["Al", 0.9656, 0.8607, 0.6257], ["N", 0.4039, 0.0076, 0.7228], ["Al", 0.0519, 0.852, 0.4672], ["O", 0.5801, 0.9752, 0.6411], ["Al", 0.9625, 0.3314, 0.2708], ["Al", 0.3913, 0.341, 0.6561], ["O", 0.1269, 0.4715, 0.2715], ["Dy", 0.7946, 0.8646, 0.418], ["N", 0.0399, 0.3595, 0.6293], ["O", 0.581, 0.9651, 0.2732], ["Al", 0.0896, 0.8503, 0.8242], ["Al", 0.7105, 0.6978, 0.2642], ["O", 0.9123, 0.1802, 0.8285], ["O", 0.837, 0.2263, 0.2272], ["N", 0.947, 0.5457, 0.5937], ["Dy", 0.6809, 0.9752, 0.714], ["O", 0.7664, 0.1011, 0.5358], ["O", 0.2535, 0.2184, 0.6185], ["O", 0.8962, 0.3826, 0.4797], ["Dy", 0.5392, 0.6958, 0.7863], ["O", 0.2465, 0.3836, 0.4424], ["Dy", 0.1616, 0.6554, 0.8568], ["O", 0.6117, 0.9361, 0.4359], ["Dy", 0.726, 0.1522, 0.4567], ["Dy", 0.4511, 0.4365, 0.4334], ["O", 0.0248, 0.4799, 0.3803], ["O", 0.695, 0.2655, 0.5954], ["Dy", 0.4958, 0.7541, 0.4716], ["Dy", 0.8039, 0.2843, 0.7997], ["Al", 0.432, 0.3972, 0.7643], ["N", 0.5756, 0.6658, 0.4117], ["Dy", 0.0591, 0.125, 0.6869], ["O", 0.3921, 0.2174, 0.4226], ["O", 0.7887, 0.8459, 0.2327], ["O", 0.5437, 0.8949, 0.7828], ["Al", 0.6606, 0.6512, 0.5391], ["H", 0.5103, 0.9039, 0.2496], ["H", 0.2701, 0.3123, 0.2714], ["H", 0.6082, 0.5113, 0.2074], ["H", 0.4699, 0.7676, 0.1902], ["H", 0.5453, 0.0626, 0.8413], ["H", 0.2868, 0.514, 0.9039], ["H", 0.3207, 0.9675, 0.8539], ["H", 0.5558, 0.3346, 0.9311]]}, "structure_after_r2scan": {"lattice_angstrom": [[11.46, 0.0, 0.0], [-5.73, 9.924, 0.0], [0.0, 0.0, 26.69]], "sites_fractional": [["Mo", 0.2458, 0.7026, 0.0609], ["Se", 0.9121, 0.3672, 0.9976], ["Se", 0.9123, 0.3702, 0.1227], ["Mo", 0.4115, 0.0355, 0.06], ["Se", 0.0808, 0.702, 0.9973], ["Se", 0.0782, 0.702, 0.1224], ["Mo", 0.2445, 0.2014, 0.0607], ["Se", 0.9117, 0.869, 0.9974], ["Se", 0.9124, 0.8676, 0.1226], ["Mo", 0.4121, 0.5351, 0.0612], ["Se", 0.078, 0.2015, 0.9983], ["Se", 0.0776, 0.2011, 0.1232], ["Mo", 0.5778, 0.8681, 0.0606], ["Se", 0.2456, 0.535, 0.9995], ["Se", 0.2445, 0.535, 0.1233], ["Mo", 0.5783, 0.3688, 0.0602], ["Se", 0.2453, 0.0361, 0.9976], ["Se", 0.244, 0.0337, 0.1224], ["Mo", 0.7461, 0.7028, 0.0599], ["Se", 0.4102, 0.3685, 0.9987], ["Se", 0.4115, 0.3676, 0.1231], ["Mo", 0.9114, 0.0341, 0.0606], ["Se", 0.5775, 0.7013, 0.9982], ["Se", 0.5805, 0.702, 0.1226], ["Mo", 0.7461, 0.2022, 0.0608], ["Se", 0.4117, 0.8685, 0.9981], ["Se", 0.4116, 0.87, 0.1227], ["Mo", 0.9137, 0.5353, 0.0594], ["Se", 0.5794, 0.202, 0.9984], ["Se", 0.5789, 0.2027, 0.1229], ["Mo", 0.0783, 0.8681, 0.0595], ["Se", 0.7462, 0.5359, 0.9979], ["Se", 0.7479, 0.5357, 0.1217], ["Mo", 0.0777, 0.3678, 0.0607], ["Se", 0.7448, 0.0348, 0.9984], ["Se", 0.7447, 0.0343, 0.1231], ["O", 0.5192, 0.2479, 0.2867], ["N", 0.846, 0.9375, 0.7343], ["Dy", 0.5078, 0.1783, 0.3641], ["Dy", 0.6104, 0.6098, 0.6699], ["Dy", 0.7689, 0.0054, 0.2622], ["O", 0.9958, 0.7156, 0.8716], ["O", 0.4054, 0.2666, 0.807], ["O", 0.006, 0.7006, 0.5062], ["O", 0.4037, 0.9671, 0.369], ["Al", 0.3532, 0.0999, 0.4731], ["O", 0.407, 0.7198, 0.2106], ["N", 0.7513, 0.2131, 0.7111], ["O", 0.2796, 0.1521, 0.5229], ["Al", 0.0811, 0.5625, 0.3194], ["Dy", 0.4488, 0.7463, 0.622], ["O", 0.4225, 0.8138, 0.5445], ["Al", 0.8313, 0.3782, 0.357], ["N", 0.9881, 0.5057, 0.6973], ["O", 0.0381, 0.693, 0.3303], ["Al", 0.5884, 0.609, 0.3509], ["Al", 0.8339, 0.1195, 0.3634], ["Dy", 0.2324, 0.8795, 0.6624], ["O", 0.71, 0.747, 0.828], ["O", 0.9703, 0.9488, 0.4829], ["N", 0.2287, 0.6808, 0.6279], ["O", 0.2468, 0.6833, 0.4557], ["N", 0.7222, 0.2022, 0.3754], ["Dy", 0.5435, 0.036, 0.5614], ["Dy", 0.7028, 0.3307, 0.24], ["Dy", 0.2277, 0.5149, 0.7099], ["Al", 0.3602, 0.8671, 0.7701], ["N", 0.1004, 0.9549, 0.6998], ["O", 0.8456, 0.7648, 0.568], ["N", 0.2586, 0.8947, 0.8233], ["Dy", 0.8527, 0.9741, 0.5445], ["O", 0.9339, 0.1948, 0.3097], ["Dy", 0.7957, 0.6102, 0.8302], ["Dy", 0.5515, 0.1618, 0.6696], ["N", 0.5278, 0.1566, 0.4952], ["Dy", 0.1967, 0.7056, 0.5385], ["O", 0.3323, 0.3718, 0.2647], ["O", 0.5869, 0.1639, 0.8428], ["O", 0.9221, 0.992, 0.6215], ["Dy", 0.1853, 0.3663, 0.5802], ["O", 0.3196, 0.264, 0.7168], ["N", 0.0635, 0.3008, 0.7318], ["Dy", 0.0996, 0.1614, 0.4636], ["O", 0.4997, 0.4297, 0.3492], ["Al", 0.5491, 0.297, 0.8403], ["O", 0.5265, 0.7339, 0.7005], ["N", 0.9936, 0.4713, 0.8098], ["O", 0.5668, 0.5311, 0.7496], ["N", 0.5498, 0.3806, 0.643], ["O", 0.6821, 0.7898, 0.5022], ["O", 0.6971, 0.4025, 0.8071], ["Al", 0.9299, 0.8213, 0.7238], ["O", 0.1376, 0.496, 0.5331], ["N", 0.2744, 0.6743, 0.3351], ["Dy", 0.2601, 0.0716, 0.7622], ["O", 0.3259, 0.4764, 0.7786], ["O", 0.1103, 0.9045, 0.5952], ["Dy", 0.8, 0.4884, 0.6624], ["O", 0.4923, 0.49, 0.5136], ["Al", 0.2374, 0.0755, 0.5833], ["Dy", 0.3238, 0.5774, 0.2711], ["N", 0.7436, 0.9416, 0.3448], ["O", 0.5538, 0.3832, 0.8944], ["O", 0.5815, 0.673, 0.5949], ["O", 0.77, 0.4835, 0.3807], ["Al", 0.8813, 0.6573, 0.3551], ["O", 0.2239, 0.5138, 0.8747], ["Dy", 0.1047, 0.4641, 0.4494], ["N", 0.9213, 0.7443, 0.4158], ["N", 0.842, 0.704, 0.6689], ["Dy", 0.214, 0.7922, 0.3868], ["O", 0.212, 0.9329, 0.4599], ["O", 0.9058, 0.1205, 0.4246], ["Al", 0.4867, 0.3837, 0.2849], ["Dy", 0.8676, 0.9669, 0.8155], ["Al", 0.0589, 0.5353, 0.632], ["N", 0.865, 0.4225, 0.2916], ["Dy", 0.5151, 0.8534, 0.3486], ["Dy", 0.8802, 0.3122, 0.5601], ["O", 0.3444, 0.4711, 0.649], ["O", 0.5366, 0.6633, 0.2976], ["Al", 0.8885, 0.6407, 0.5567], ["Dy", 0.0945, 0.3441, 0.8138], ["N", 0.623, 0.5035, 0.2409], ["O", 0.0684, 0.9901, 0.8175], ["Al", 0.937, 0.3183, 0.6939], ["O", 0.7556, 0.6753, 0.3235], ["O", 0.7275, 0.5341, 0.5263], ["O", 0.0308, 0.203, 0.5314], ["N", 0.9622, 0.719, 0.7721], ["Dy", 0.5474, 0.3287, 0.5545], ["N", 0.2264, 0.6868, 0.7621], ["Dy", 0.8371, 0.5323, 0.4561], ["Al", 0.0345, 0.6009, 0.7562], ["O", 0.3771, 0.0611, 0.6071], ["Al", 0.9427, 0.8479, 0.6242], ["N", 0.3863, 0.0003, 0.722], ["Al", 0.0331, 0.8418, 0.4665], ["O", 0.5605, 0.9664, 0.6404], ["Al", 0.9398, 0.3199, 0.2698], ["Al", 0.3714, 0.3297, 0.6557], ["O", 0.1041, 0.4608, 0.2701], ["Dy", 0.7755, 0.8565, 0.4182], ["N", 0.0222, 0.3509, 0.6284], ["O", 0.5571, 0.9494, 0.2722], ["Al", 0.0707, 0.839, 0.8241], ["Al", 0.6859, 0.6828, 0.2626], ["O", 0.8933, 0.1678, 0.8269], ["O", 0.8139, 0.2148, 0.226], ["N", 0.9256, 0.5338, 0.5934], ["Dy", 0.6638, 0.9661, 0.7134], ["O", 0.7463, 0.0898, 0.5354], ["O", 0.233, 0.2073, 0.6183], ["O", 0.8808, 0.3721, 0.4793], ["Dy", 0.5226, 0.6857, 0.7844], ["O", 0.228, 0.3737, 0.4424], ["Dy", 0.1481, 0.6457, 0.8518], ["O", 0.594, 0.9245, 0.4346], ["Dy", 0.7076, 0.141, 0.4564], ["Dy", 0.4321, 0.4265, 0.4334], ["O", 0.0042, 0.471, 0.38], ["O", 0.6736, 0.2527, 0.5935], ["Dy", 0.4776, 0.7433, 0.4717], ["Dy", 0.7891, 0.2741, 0.7961], ["Al", 0.4114, 0.3869, 0.7642], ["N", 0.5578, 0.6583, 0.4106], ["Dy", 0.0387, 0.1119, 0.6869], ["O", 0.3705, 0.2066, 0.4216], ["O", 0.7541, 0.8287, 0.2289], ["O", 0.5264, 0.8848, 0.7811], ["Al", 0.6445, 0.6437, 0.5385], ["H", 0.4874, 0.8927, 0.2483], ["H", 0.2463, 0.2934, 0.2714], ["H", 0.5798, 0.4932, 0.2063], ["H", 0.5023, 0.7539, 0.2058], ["H", 0.535, 0.069, 0.8493], ["H", 0.2709, 0.5027, 0.9025], ["H", 0.302, 0.9609, 0.8524], ["H", 0.6044, 0.3851, 0.9233]]}, "definitions": "The barrier for holes is the channel's valence edge less the insulator's, and that for electrons is the insulator's conduction edge less the channel's. By our own rule, the glass's valence edge passes over one filled level for every 20 anions, which in oxides usually puts it 0.2 to 0.7 eV under the highest, and with nitrogen can put it further. Its conduction edge passes over up to as many empty levels that are spread over fewer than ten atoms.", "run_times": ["r²SCAN and HSE06 on the channel in our DFT code, 2 runs (3 to 12 atoms): 10 to 58 s each on 16 vCPUs (AMD EPYC).", "melt, quench and vibrations of the glass with PET-MAD, 6 runs (108 atoms): 2,510 to 3,052 s each on 4 vCPUs (AMD EPYC).", "r²SCAN relaxation of the glass in our DFT code, 6 runs (108 atoms): 122 to 283 s each on 16 vCPUs (AMD EPYC).", "levels of the glass in our DFT code, once with HSE06 and twice with dielectric-dependent PBE0, 6 runs (108 atoms): 215 to 711 s each on 16 vCPUs (AMD EPYC, Intel Xeon).", "melt and quench of the film with PET-MAD, 16 runs (143 atoms): 2,087 to 2,747 s each on 4 vCPUs (AMD EPYC).", "relaxation of the sheet on the film with PET-MAD and D3, 16 runs (179 atoms): 453 to 645 s each on 4 vCPUs (AMD EPYC).", "r²SCAN+rVV10 relaxation of the stack in our DFT code, 16 runs (179 atoms): 103 to 230 s each on 16 vCPUs (AMD EPYC, Intel Xeon)."]}